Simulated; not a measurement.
{"formula": "TbNb6Sn6", "space_group": "P6/mmm", "property": "Bader charges", "method": {"name": "r²SCAN, with Bader's analysis of the density", "program": "our DFT code", "known_error": "In our tests on ten compounds of lanthanides with 4f in the core, our DFT code's charge on the lanthanide was 0.03 to 0.08 e higher than VASP's, and no other element's differed by more."}, "notes": ["Sites are numbered by element in the order of the structure's list, and are given only where an element's atoms differ by 0.05 e or more.", "A Bader charge is not an oxidation state: in a salt it's usually smaller, and in an alloy it also counts how the atoms share the space.", "Our own script averages the atoms' charges, and gives any maximum of the density on a bond between two like atoms of a non-metal or metalloid to those atoms.", "Electrons between the atoms, as in an electride, count as an atom's unless the density has a maximum there.", "The values leave out spin–orbit coupling.", "The remaining notes are on the crystal's structure and ground state.", "Tb is calculated as trivalent, with its 4f electrons held in the core, so their moment and levels are left out. Its PAW file is pslibrary's, regenerated with an added f projector that was set by agreement with VASP.", "The ground state's values with spin–orbit coupling are our DFT code's without it, plus the changes that VASP finds in r²SCAN, since our DFT code can't add it with our PAW files that hold 4f electrons in the core."], "structure": {"cell": {"a": 5.779, "c": 9.615}, "sites": [["Tb", "1a", 0, 0, 0], ["Nb", "6i", 0.5, 0, 0.2496], ["Sn", "2c", "1/3", "2/3", 0], ["Sn", "2d", "1/3", "2/3", 0.5], ["Sn", "2e", 0, 0, 0.3252]], "relaxed_in": "r²SCAN", "starting_structure": "a measured one from the Crystallography Open Database"}, "values": {"mean_charges_e": {"Tb": 1.47, "Nb": 0.49, "Sn": -0.74}, "charges_of_unlike_sites_e": {"Sn1": -1.0, "Sn2": -0.49, "Sn3": -0.72}, "mean_basin_volumes_Å3": {"Tb": 18.2, "Nb": 17.5, "Sn": 25.8}}, "ground_state": {"method": "r²SCAN", "program": "our DFT code", "energy_above_hull_meV_per_atom": 0, "magnetic_order_without_4f_moments": "none"}, "run_times": {"this_property": ["Our DFT code, r²SCAN single point with Bader charges (13 atoms, 405 k-points): 31 s on 4 vCPUs (AMD EPYC)."]}}